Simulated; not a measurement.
{"formula": "FeS2", "space_group": "Pa-3", "property": "Mössbauer parameters", "of": {"nucleus": "57Fe"}, "method": {"name": "r²SCAN", "program": "dft", "known_error": "In our tests its isomer shifts missed 37 measured ones by 0.07 mm/s on average, and its splittings were typically a quarter off, but far more in FeSi, FeP and FeSe and where d orbitals are nearly degenerate."}, "notes": ["The parameters are for atoms at rest. Velocities are for the γ ray of 14.41 keV. The splitting has the sign of eQVzz, for the excited level's tabulated quadrupole moment Q of +160 mb (Stone, IAEA, INDC(NDS)-0833, 2021).", "The isomer shift is against α-iron, at room temperature, from the density at the nucleus by a straight line that is fitted to the measured shifts of 37 sites.", "The remaining notes are on the crystal's structure and ground state.", "A real form can lie above another if it is made at high pressure or temperature. DFT can also misrank two forms, as r²SCAN puts rutile above anatase, and hcp Co above bcc."], "values": {"sites": {"Fe": {"isomer_shift_mm_per_s": 0.3, "quadrupole_splitting_mm_per_s": -0.59, "Vzz_1e21_V_per_m2": -3.56, "asymmetry": 0, "Vzz_axis": "along ⟨111⟩"}}}, "structure": {"cell": {"a": 5.403}, "sites": [["Fe", "4a", 0, 0, 0], ["S", "8c", 0.385, 0.385, 0.385]], "relaxed_in": "r²SCAN", "starting_structure": "a measured one from the Crystallography Open Database"}, "measured": ["The measured isomer shift of its Fe atoms is 0.31 mm/s, against α-iron, at 298 K, by Mössbauer spectroscopy, on a powder (Evans et al., Geochimica et Cosmochimica Acta, 1982).", "The measured quadrupole splitting of its Fe atoms is 0.609 mm/s, at 298 K, by Mössbauer spectroscopy, on a powder (Evans et al., Geochimica et Cosmochimica Acta, 1982)."], "ground_state": {"method": "r²SCAN", "program": "dft", "energy_above_hull_meV_per_atom": 11, "magnetic_order": "none"}, "notes_on_the_results": {"notes": ["By Löwdin's projections, Fe's d orbitals hold 6.99 electrons, and dxy + dx²−y² − (dxz + dyz)/2 − dz² is −0.17, with z along the axis of Vzz. These counts move charge from anions to cations, so they compare only between sites with like neighbours, and to about 0.03 electron. A positive imbalance makes Vzz more positive, but uneven p orbitals, which aren't counted, often outweigh it.", "The remaining notes are on the crystal's structure and ground state.", "The crystal lies 11 meV per atom above another structure of this formula, a measured one (COD 9013067) in space group Pnnm.", "At its size, the gap in r²SCAN is typically 20 to 40% too narrow, by our tests, and can be under half the real one."]}, "run_times": {"this_property": ["r²SCAN single point with electric field gradients (12 atoms, 250 k-points): 6 s on 4 vCPUs (AMD EPYC).", "r²SCAN single point (12 atoms, 250 k-points): 8 s on 4 vCPUs (AMD EPYC).", "Together these used 56 vCPU-seconds."]}}